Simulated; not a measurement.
{"material": "PtSeS on PtTeS", "family": "stacked monolayers of transition-metal dichalcogenides", "design": {"first": "PtTeS", "second": "PtSeS"}, "what": "The band offsets of one monolayer on another. The barrier for an electron is the second sheet's conduction edge less the first's, and for a hole the first's valence edge less the second's. Where a sheet's two faces are of different elements, the one named last faces the other sheet. A polar sheet's free structure may be given either way up. No sheet's stability was tested. Structures are Cartesian, in Å.", "method": "Each free sheet is relaxed in r²SCAN+rVV10 within its structure type, after a rough relaxation in PBEsol. Its band edges against the vacuum are HSE06's, with r²SCAN's shift by spin–orbit coupling. A slightly strained common cell, relaxed in r²SCAN+rVV10, adds the dipole that joining makes. It stands for a twisted or incommensurate stack, on which the spacing and binding depend. The sheets' mixing of states and screening of each other are left out, as are excitons, and an alloy is one ordered cell. All is in VASP, without spin polarisation.", "check_against_measurements": {"summary": "Five measured barriers for electrons, all between dichalcogenides of Mo, W or Pt, were missed by 0.07 eV on average, and the difference between two that share a sheet by 0.13 eV, against 0.29 for predicting no change. Three are differences of excitons' energies that neglect their binding, so are probably too small (Baranowski 2017, Catanzaro 2023, Zhao 2024), one is converted from a valence offset (Li 2021, with Goryca 2019's gaps), and the only one from tunnelling spectra was missed by 0.26 eV (Zhang 2025). No polar sheet, no sheet of Zr, Hf or Pd, and no gap or binding energy was checked.", "properties": {"barrier for electrons": {"bar": "missed, with only five measured junctions and four independent changes, where it asks for six of each (their error in a change was 0.13 eV, against 0.29 for predicting none)", "least_change_taken_as_resolved": "0.3 eV"}}, "failed": {"barrier for holes": "an error in a change of 1.12 eV, against a bar of 0.35 and 1.07 for predicting no change, mostly through three doubtful measurements among nine"}}, "caution": "Some of these results are doubtful; see the notes after them.", "first": {"name": "PtTeS", "formula": "PtTeS", "structure_type": "octahedra, like CdI₂", "edges_against_the_facing_vacuum_eV": {"r2SCAN": {"valence": -6.576, "conduction": -5.498}, "HSE06": {"valence": -6.78, "conduction": -5.339}, "HSE06_with_spin_orbit_shift": {"valence": -6.597, "conduction": -5.367}}, "edges_in_this_cell's_zone": ["Γ", "K"], "gap_eV": 1.23, "least_direct_gap_eV": 1.786, "vacuum_rise_from_far_to_facing_side_eV": 1.621, "before_relaxing": {"symbols": ["S", "Pt", "Te"], "cell": [[3.4463, 0.0, 0.0], [-1.72315, 2.984583, 0.0], [0.0, 0.0, 17.243592]], "positions": [[-0.0, 1.989722, 7.0], [0.0, 0.0, 8.359818], [1.72315, 0.994861, 10.243592]]}, "relaxed": {"symbols": ["S", "Pt", "Te"], "cell": [[3.755893, 0.0, 0.0], [-1.877947, 3.252699, 0.0], [0.0, 0.0, 16.6527]], "positions": [[-0.0, 2.168466, 7.0], [-0.0, 0.0, 8.208981], [1.877947, 1.084233, 9.6527]]}}, "second": {"name": "PtSeS", "formula": "PtSeS", "structure_type": "octahedra, like CdI₂", "edges_against_the_facing_vacuum_eV": {"r2SCAN": {"valence": -6.623, "conduction": -4.838}, "HSE06": {"valence": -6.923, "conduction": -4.655}, "HSE06_with_spin_orbit_shift": {"valence": -6.786, "conduction": -4.675}}, "edges_in_this_cell's_zone": ["Γ", "0.45 Å⁻¹ from Γ"], "gap_eV": 2.111, "least_direct_gap_eV": 2.29, "vacuum_rise_from_far_to_facing_side_eV": 0.744, "before_relaxing": {"symbols": ["S", "Pt", "Se"], "cell": [[3.4463, 0.0, 0.0], [-1.72315, 2.984583, 0.0], [0.0, 0.0, 16.970596]], "positions": [[-0.0, 1.989722, 7.0], [0.0, 0.0, 8.359818], [1.72315, 0.994861, 9.970596]]}, "relaxed": {"symbols": ["S", "Pt", "Se"], "cell": [[3.606292, 0.0, 0.0], [-1.803146, 3.12314, 0.0], [0.0, 0.0, 16.576884]], "positions": [[-0.0, 2.082093, 7.0], [-0.0, 0.0, 8.224162], [1.803146, 1.041047, 9.576884]]}}, "alignment": "type I, with both carriers lowest in PtTeS", "barriers_from_first_into_second_eV": {"electron": 0.595, "hole": 0.286}, "stack": {"principal_strains": [[-0.0003, -0.0003], [0.0003, 0.0003]], "spacing_A": 3.223, "rigid_binding_meV_per_A2": 15.44, "rise_of_second_sheet_by_the_dipole_eV": -0.097, "before_relaxing": {"symbols": ["S", "Pt", "Te", "S", "Pt", "Te", "S", "Pt", "Te", "S", "Pt", "Te", "S", "Pt", "Te", "S", "Pt", "Te", "S", "Pt", "Te", "S", "Pt", "Te", "S", "Pt", "Te", "S", "Pt", "Te", "S", "Pt", "Te", "S", "Pt", "Te", "S", "Pt", "Se", "S", "Pt", "Se", "S", "Pt", "Se", "S", "Pt", "Se", "S", "Pt", "Se", "S", "Pt", "Se", "S", "Pt", "Se", "S", "Pt", "Se", "S", "Pt", "Se", "S", "Pt", "Se", "S", "Pt", "Se", "S", "Pt", "Se", "S", "Pt", "Se"], "cell": [[13.006733, 0.0, 0.0], [-6.503367, 11.264161, 0.0], [0.0, 0.0, 22.631584]], "positions": [[-1.083894, 9.386801, 9.6527], [-3.251683, 9.386801, 8.443719], [-2.167789, 7.50944, 7.0], [-1.083894, 5.63208, 9.6527], [-3.251683, 5.632081, 8.443719], [-2.167789, 3.75472, 7.0], [2.167789, 7.50944, 9.6527], [-0.0, 7.509441, 8.443719], [1.083894, 5.63208, 7.0], [5.419472, 9.386801, 9.6527], [3.251683, 9.386801, 8.443719], [4.335578, 7.50944, 7.0], [2.167789, 3.75472, 9.6527], [-0.0, 3.75472, 8.443719], [1.083894, 1.87736, 7.0], [5.419472, 5.63208, 9.6527], [3.251683, 5.632081, 8.443719], [4.335578, 3.75472, 7.0], [-4.335578, 7.50944, 9.6527], [6.503367, 7.509441, 8.443719], [7.587261, 5.63208, 7.0], [2.167789, -0.0, 9.6527], [0.0, 0.0, 8.443719], [-5.419472, 9.3868, 7.0], [5.419472, 1.87736, 9.6527], [3.251683, 1.87736, 8.443719], [4.335578, -1e-06, 7.0], [8.671156, 3.75472, 9.6527], [6.503367, 3.75472, 8.443719], [7.587261, 1.87736, 7.0], [8.671156, -0.0, 9.6527], [6.503367, 0.0, 8.443719], [1.083894, 9.3868, 7.0], [-1.083894, 1.87736, 9.6527], [9.75505, 1.87736, 8.443719], [10.838945, -1e-06, 7.0], [9.314662, 1.325299, 13.0547], [10.815439, 2.769422, 14.278862], [8.814402, 3.347071, 15.631584], [6.813367, 3.924721, 13.0547], [8.314144, 5.368844, 14.278862], [6.313108, 5.946493, 15.631584], [5.812849, 0.458825, 13.0547], [7.313626, 1.902948, 14.278862], [5.31259, 2.480597, 15.631584], [4.312072, 6.524142, 13.0547], [5.812849, 7.968265, 14.278862], [3.811813, 8.545915, 15.631584], [3.311554, 3.058247, 13.0547], [4.812331, 4.50237, 14.278862], [2.811295, 5.080019, 15.631584], [-4.192331, 10.856512, 13.0547], [3.811813, 1.036474, 14.278862], [1.810777, 1.614123, 15.631584], [1.810777, 9.123564, 13.0547], [3.311554, 10.567687, 14.278862], [1.310518, 11.145336, 15.631584], [0.810259, 5.657669, 13.0547], [2.311036, 7.101792, 14.278862], [0.31, 7.679441, 15.631584], [-0.190259, 2.191773, 13.0547], [1.310518, 3.635896, 14.278862], [-0.690518, 4.213545, 15.631584], [5.31259, 9.990038, 13.0547], [0.31, 0.17, 14.278862], [11.315697, 0.747649, 15.631584], [-1.691036, 8.25709, 13.0547], [-0.190259, 9.701213, 14.278862], [-2.191295, 10.278862, 15.631584], [10.31518, 4.791195, 13.0547], [-1.190777, 6.235318, 14.278862], [-3.191813, 6.812967, 15.631584], [7.813885, 7.390616, 13.0547], [-3.692072, 8.834739, 14.278862], [7.313625, 9.412388, 15.631584]]}, "relaxed": {"symbols": ["S", "Pt", "Te", "S", "Pt", "Te", "S", "Pt", "Te", "S", "Pt", "Te", "S", "Pt", "Te", "S", "Pt", "Te", "S", "Pt", "Te", "S", "Pt", "Te", "S", "Pt", "Te", "S", "Pt", "Te", "S", "Pt", "Te", "S", "Pt", "Te", "S", "Pt", "Se", "S", "Pt", "Se", "S", "Pt", "Se", "S", "Pt", "Se", "S", "Pt", "Se", "S", "Pt", "Se", "S", "Pt", "Se", "S", "Pt", "Se", "S", "Pt", "Se", "S", "Pt", "Se", "S", "Pt", "Se", "S", "Pt", "Se", "S", "Pt", "Se"], "cell": [[13.006733, 0.0, 0.0], [-6.503367, 11.264161, 0.0], [0.0, 0.0, 22.459258]], "positions": [[-1.078019, 9.396665, 9.660334], [-3.249736, 9.387232, 8.448297], [-2.167122, 7.508304, 7.005749], [-1.085848, 5.634096, 9.665521], [-3.249681, 5.631266, 8.452109], [10.837243, 3.753011, 7.003292], [2.169986, 7.503774, 9.665468], [0.00081, 7.50896, 8.453592], [1.084237, 5.632043, 7.007648], [5.422782, 9.375649, 9.646354], [3.250108, 9.384844, 8.450474], [4.336115, 7.508146, 7.005451], [2.16071, 3.759546, 9.661452], [-0.00064, 3.756021, 8.451829], [1.083511, 1.878675, 7.004813], [5.424192, 5.626174, 9.662125], [3.251224, 5.632292, 8.453873], [4.338087, 3.756709, 7.002667], [8.684209, 7.509735, 9.651679], [6.504596, 7.507565, 8.448616], [7.589438, 5.62891, 7.001475], [2.164029, 0.010019, 9.642946], [-0.001393, 0.00031, 8.447577], [-5.41884, 9.386016, 7.004362], [5.419917, 1.883111, 9.662836], [3.251531, 1.879854, 8.448846], [-2.166165, 11.267139, 7.0032], [8.671962, 3.753944, 9.666191], [6.503745, 3.755106, 8.451042], [7.585913, 1.878075, 7.0], [8.666623, -0.004074, 9.663095], [6.503196, 0.000349, 8.452315], [1.082454, 9.388208, 7.005387], [-1.096924, 1.872716, 9.654134], [9.753585, 1.876577, 8.449908], [4.332214, 11.264302, 7.003224], [9.318381, 1.332636, 12.877938], [10.81637, 2.770785, 14.101814], [8.815128, 3.3461, 15.454487], [6.810383, 3.925055, 12.871794], [8.313457, 5.367467, 14.101505], [6.312722, 5.946485, 15.456215], [5.815557, 0.451474, 12.877277], [7.313146, 1.903871, 14.098823], [5.313537, 2.483043, 15.455602], [4.305838, 6.528124, 12.877491], [5.810427, 7.96825, 14.105593], [3.807615, 8.547363, 15.45791], [3.31895, 3.054647, 12.87915], [4.812815, 4.50241, 14.099964], [2.813235, 5.082401, 15.458346], [-4.190126, 10.84918, 12.897658], [3.814219, 1.036141, 14.104964], [1.8136, 1.616031, 15.458678], [1.809324, 9.124297, 12.87594], [3.309129, 10.569513, 14.104442], [1.306364, 11.145889, 15.456486], [0.811458, 5.657938, 12.875368], [2.31055, 7.101402, 14.101831], [0.309109, 7.677966, 15.458804], [-0.179763, 2.196147, 12.886393], [1.313144, 3.636249, 14.103605], [-0.687718, 4.213688, 15.458173], [5.309612, 9.998911, 12.893724], [0.310167, 0.171079, 14.109111], [11.314508, 0.74923, 15.458117], [-1.693798, 8.249027, 12.879584], [-0.190461, 9.700279, 14.101615], [-2.190791, 10.276903, 15.458041], [-2.691742, 4.793108, 12.874369], [-1.190958, 6.234744, 14.102428], [-3.190477, 6.808561, 15.458555], [7.803172, 7.388655, 12.889402], [-3.692351, 8.832263, 14.107791], [7.31269, 9.411213, 15.459258]]}}, "notes_on_the_results": {"warnings": ["One barrier is too near zero for this method to settle the type of alignment."]}, "run_times": ["r²SCAN+rVV10 relaxation of a free sheet in VASP, on 8×8 k-points (3 atoms): 341 s on 16 vCPUs (Intel Xeon).", "r²SCAN and HSE06 bands of a free sheet in VASP, on 12×12 k-points (3 atoms): 122 s on 16 vCPUs (AMD EPYC).", "r²SCAN bands of a free sheet with spin–orbit coupling in VASP, on 24×24 k-points (3 atoms): 206 s on 16 vCPUs (Intel Xeon).", "r²SCAN+rVV10 relaxation of a free sheet in VASP, on 9×9 k-points (3 atoms): 334 s on 16 vCPUs (Intel Xeon).", "r²SCAN and HSE06 bands of a free sheet in VASP, on 18×18 k-points (3 atoms): 274 s on 16 vCPUs (AMD EPYC).", "r²SCAN bands of a free sheet with spin–orbit coupling in VASP, on 36×36 k-points (3 atoms): 374 s on 16 vCPUs (Intel Xeon).", "r²SCAN+rVV10 search for the stack's spacing in VASP, on 2×2 k-points (75 atoms): 3,200 s on 60 vCPUs (AMD EPYC).", "r²SCAN+rVV10 relaxation of the stack in VASP, on 2×2 k-points (75 atoms): 1,450 s on 60 vCPUs (AMD EPYC).", "r²SCAN+rVV10 energy and dipole of the stack in VASP, on 2×2 k-points (75 atoms): 804 s on 60 vCPUs (AMD EPYC).", "r²SCAN+rVV10 energy and dipole of the stack's lower sheet in VASP, on 2×2 k-points (36 atoms): 718 s on 60 vCPUs (AMD EPYC).", "r²SCAN+rVV10 energy and dipole of the stack's upper sheet in VASP, on 2×2 k-points (39 atoms): 1,028 s on 60 vCPUs (AMD EPYC)."]}